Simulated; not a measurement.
{"formula": "PtGaCrO6", "space_group": "P4_2nm", "property": "phonon spectrum", "method": {"name": "harmonic phonons by finite displacements in r²SCAN", "program": "The DFT code for the forces and phonopy 4.13 for the interpolation, with our own scripts for the force constants and sums", "known_error": "In our tests on crystals that r²SCAN makes magnetic metals, the highest optical frequency at Γ, without any longitudinal shift, was typically 4% from the measured one and at worst 19% (12 crystals), but it gave a stable ferromagnet (hcp Co) a large imaginary mode in two programs."}, "notes": ["The force constants are from frozen waves at 6 distinct wavevectors, on a superlattice that is at least 8 Å across.", "The electrons are smeared by 0.15 eV, which weakens any anomaly that comes from the Fermi surface.", "On a superlattice under 10 Å across the displacements may be off by 5% or more, since it has few of the long waves on which they rest.", "The sums over the modes are given whether or not the crystal survives to each temperature, and leave out anharmonicity, thermal expansion, the electrons' part and the spins' part.", "The k-points can move a metal's low modes far: in our tests a denser mesh raised one by half in one metal, and made a large imaginary one real in another.", "An instability that the Fermi surface causes between the calculated wavevectors could be missed, as could a weak one to a uniform strain.", "The Debye temperature is that of a Debye spectrum with the same mean frequency, and can lie far from the usual one, which rests on the sound waves.", "The dispersion's lines are in the reciprocal axes of the conventional cell, and run from Γ up to the wave that doubles the primitive cell. A point with * is interpolated, which is least sure for the lowest branches, and can make a real mode imaginary. On a superlattice under 10 Å across, a low mode with * can be off by half or more, as one was in our test of HfVGe.", "The values leave out spin–orbit coupling.", "The remaining notes are on the crystal's structure and ground state.", "Without a U, r²SCAN can turn an insulating oxide or halide with moments into a metal.", "r²SCAN can give a metal moments that are too large, or that the real one lacks, and can choose the wrong order."], "caution": "Some of these results are doubtful; see the notes after them.", "values": {"has_imaginary_modes": false, "highest_frequency_cm-1": 756, "optical_frequencies_at_gamma_cm-1": [129, 129, 143, 143, 144, 177, 214, 214, 245, 250, 275, 275, 279, 297, 297, 307, 327, 327, 333, 351, 351, 360, 360, 361, 370, 405, 415, 467, 467, 497, 497, 526, 536, 549, 549, 554, 568, 584, 596, 596, 610, 610, 619, 637, 637, 652, 654, 713, 714, 753, 755], "frequencies_at_zone_boundary_cm-1": {"Z": [70, 70, 75, 75, 139, 139, 174, 174, 190, 190, 201, 201, 240, 240, 281, 281, 291, 291, 331, 331, 341, 341, 353, 353, 360, 360, 366, 366, 411, 411, 463, 463, 500, 500, 542, 542, 551, 551, 564, 564, 600, 600, 604, 604, 609, 609, 634, 634, 650, 650, 716, 716, 754, 754], "M": [96, 96, 131, 131, 141, 141, 160, 160, 205, 205, 228, 228, 265, 265, 283, 283, 285, 285, 309, 309, 317, 317, 344, 344, 347, 347, 362, 362, 391, 391, 475, 475, 504, 504, 520, 520, 560, 560, 564, 564, 580, 580, 603, 603, 612, 612, 648, 648, 672, 672, 706, 706, 741, 741], "A": [105, 105, 115, 115, 164, 164, 170, 179, 203, 203, 222, 231, 250, 250, 266, 266, 277, 287, 302, 302, 307, 315, 336, 351, 360, 360, 366, 366, 407, 407, 475, 475, 502, 502, 514, 526, 549, 556, 567, 567, 585, 595, 604, 604, 610, 610, 646, 646, 670, 676, 695, 716, 732, 747], "X": [127, 127, 150, 150, 157, 157, 174, 174, 189, 189, 199, 199, 246, 246, 273, 273, 299, 299, 314, 314, 318, 318, 338, 338, 359, 359, 372, 372, 406, 406, 462, 462, 525, 525, 544, 544, 555, 555, 556, 556, 573, 573, 626, 626, 630, 630, 645, 645, 681, 681, 691, 691, 753, 753], "R": [132, 132, 150, 150, 166, 166, 166, 166, 189, 189, 216, 216, 229, 229, 284, 284, 287, 287, 304, 304, 320, 320, 334, 334, 365, 365, 378, 378, 404, 404, 462, 462, 519, 519, 547, 547, 562, 562, 565, 565, 571, 571, 625, 625, 628, 628, 643, 643, 682, 682, 690, 690, 753, 753]}, "dispersion_cm-1": {"(ζ, 0, 0)": {"ζ = 0": [0, 0, 0, 129, 129, 143, 143, 144, 177, 214, 214, 245, 250, 275, 275, 279, 297, 297, 307, 327, 327, 333, 351, 351, 360, 360, 361, 370, 405, 415, 467, 467, 497, 497, 526, 536, 549, 549, 554, 568, 584, 596, 596, 610, 610, 619, 637, 637, 652, 654, 713, 714, 753, 755], "ζ = 1/4*": [71, 94, 111, 133, 141, 150, 159, 167, 185, 202, 205, 229, 237, 259, 279, 286, 292, 299, 307, 316, 321, 338, 342, 347, 350, 361, 368, 381, 398, 412, 463, 479, 490, 512, 536, 544, 549, 552, 553, 559, 584, 592, 612, 612, 618, 631, 642, 643, 658, 662, 706, 709, 752, 755], "ζ = 1/2": [127, 127, 150, 150, 157, 157, 174, 174, 189, 189, 199, 199, 246, 246, 273, 273, 299, 299, 314, 314, 318, 318, 338, 338, 359, 359, 372, 372, 406, 406, 462, 462, 525, 525, 544, 544, 555, 555, 556, 556, 573, 573, 626, 626, 630, 630, 645, 645, 681, 681, 691, 691, 753, 753]}, "(ζ, ζ, 0)": {"ζ = 0": [0, 0, 0, 129, 129, 143, 143, 144, 177, 214, 214, 245, 250, 275, 275, 279, 297, 297, 307, 327, 327, 333, 351, 351, 360, 360, 361, 370, 405, 415, 467, 467, 497, 497, 526, 536, 549, 549, 554, 568, 584, 596, 596, 610, 610, 619, 637, 637, 652, 654, 713, 714, 753, 755], "ζ = 1/4*": [68, 96, 130, 148, 155, 155, 159, 177, 182, 207, 210, 219, 240, 248, 276, 281, 294, 303, 303, 309, 317, 330, 341, 345, 359, 364, 367, 377, 390, 407, 473, 475, 499, 501, 525, 543, 553, 554, 556, 570, 578, 588, 608, 614, 620, 630, 643, 646, 654, 677, 701, 707, 748, 753], "ζ = 1/2": [96, 96, 131, 131, 141, 141, 160, 160, 205, 205, 228, 228, 265, 265, 283, 283, 285, 285, 309, 309, 317, 317, 344, 344, 347, 347, 362, 362, 391, 391, 475, 475, 504, 504, 520, 520, 560, 560, 564, 564, 580, 580, 603, 603, 612, 612, 648, 648, 672, 672, 706, 706, 741, 741]}, "(0, 0, ζ)": {"ζ = 0": [0, 0, 0, 129, 129, 143, 143, 144, 177, 214, 214, 245, 250, 275, 275, 279, 297, 297, 307, 327, 327, 333, 351, 351, 360, 360, 361, 370, 405, 415, 467, 467, 497, 497, 526, 536, 549, 549, 554, 568, 584, 596, 596, 610, 610, 619, 637, 637, 652, 654, 713, 714, 753, 755], "ζ = 1/4*": [36, 36, 73, 106, 106, 158, 161, 161, 177, 209, 209, 225, 233, 266, 278, 278, 294, 294, 320, 330, 330, 348, 352, 352, 356, 360, 360, 371, 407, 414, 465, 465, 499, 499, 535, 539, 550, 550, 557, 568, 590, 598, 598, 610, 610, 615, 636, 636, 651, 653, 714, 715, 753, 755], "ζ = 1/2": [70, 70, 75, 75, 139, 139, 174, 174, 190, 190, 201, 201, 240, 240, 281, 281, 291, 291, 331, 331, 341, 341, 353, 353, 360, 360, 366, 366, 411, 411, 463, 463, 500, 500, 542, 542, 551, 551, 564, 564, 600, 600, 604, 604, 609, 609, 634, 634, 650, 650, 716, 716, 754, 754]}}, "density_of_states": {"bin_width_cm-1": 40, "percent_of_modes": [0, 1, 3, 7, 8, 6, 4, 10, 8, 7, 2, 4, 3, 8, 7, 8, 6, 4, 4]}, "mean_frequency_cm-1": 411, "mean_frequency_by_element_cm-1": {"Pt": 210, "Ga": 224, "Cr": 313, "O": 492}, "debye_temperature_of_the_mean_frequency_K": 788, "widest_gap_cm-1": 45, "branch_groups": [{"branches": 30, "range_cm-1": [0, 415], "kinetic_energy_percent": {"O": 44, "Ga": 19, "Pt": 18, "Cr": 18}}, {"branches": 20, "range_cm-1": [460, 683], "kinetic_energy_percent": {"O": 94}}, {"branches": 2, "range_cm-1": [690, 716], "kinetic_energy_percent": {"O": 97}}, {"branches": 2, "range_cm-1": [732, 756], "kinetic_energy_percent": {"O": 98}}], "zero_point_energy_meV_per_atom": 76.4, "vibrational_free_energy_meV_per_atom": {"50 K": 76, "100 K": 76, "200 K": 69, "298 K": 57, "600 K": -16, "1000 K": -166}, "vibrational_entropy_J_per_K_mol_atoms": {"50 K": 0.5, "100 K": 2.8, "200 K": 9.2, "298 K": 15.4, "600 K": 29.9, "1000 K": 41.9}, "isochoric_heat_capacity_J_per_K_mol_atoms": {"50 K": 1.5, "100 K": 5.7, "200 K": 13.2, "298 K": 17.8, "600 K": 22.7, "1000 K": 24.1}, "isochoric_specific_heat_at_298_K_J_per_g_K": 0.388, "mean_on_site_force_constant_N_per_m": {"Pt": 722, "Ga": 242, "Cr": 343, "O": 254}, "rms_displacement_along_one_axis_at_298_K_Å": {"Pt": 0.045, "Ga": 0.06, "Cr": 0.054, "O": 0.067}, "rms_displacement_along_one_axis_at_0_K_Å": {"Pt": 0.023, "Ga": 0.036, "Cr": 0.035, "O": 0.051}, "rms_displacement_by_axis_at_298_K_Å": {"Pt": {"c": 0.042, "perpendicular to c": 0.046}, "Ga": {"c": 0.053, "perpendicular to c": 0.063}, "Cr": {"c": 0.049, "perpendicular to c": 0.057}, "O": {"c": 0.059, "perpendicular to c": 0.07}}}, "structure": {"cell": {"a": 4.47, "c": 9.033}, "sites": [["Pt", "2a", 0, 0, 0], ["Ga", "2a", 0, 0, 0.3331], ["Cr", "2a", 0, 0, 0.6648], ["O", "4c", 0.1914, 0.1914, 0.8257], ["O", "4c", 0.1909, 0.1909, 0.5034], ["O", "4c", 0.2016, 0.2016, 0.1682]], "relaxed_in": "r²SCAN", "starting_structure": "a calculated one from the Alexandria database"}, "ground_state": {"method": "r²SCAN", "program": "dft", "energy_above_hull_meV_per_atom": 37, "magnetic_order": "ferromagnetic"}, "notes_on_the_results": {"notes": ["The zone's boundary is listed only where a wave doubles the cell. The softest mode there has 46% of its kinetic energy on Pt, 22% on O, 20% on Ga and 13% on Cr, and moves the atoms mostly perpendicular to c.", "It's calculated as a metal, without LO–TO splitting, so if the real crystal has a gap, the top of each band of modes may be too low.", "The forces are those of its calculated ferromagnetic order at 0 K.", "The remaining notes are on the crystal's structure and ground state.", "Spin–orbit coupling takes the ground state's density of states at the Fermi level from 0.08 to 0.10 per eV per atom."]}, "run_times": {"this_property": ["r²SCAN single point, 74 runs (spin-polarised): from 19 s (18 atoms, 256 k-points) to 2.0 min (36 atoms, 128 k-points) on 16 vCPUs (AMD EPYC), summing to 99 min.", "phonopy, phonon spectrum and thermal properties from given force constants (18 atoms): 2 s on 4 vCPUs (AMD EPYC).", "phonopy, phonon density of states from given force constants (18 atoms): 2 s on 4 vCPUs (AMD EPYC).", "phonopy, phonon dispersion from given force constants (18 atoms): 2 s on 4 vCPUs (AMD EPYC).", "Together these used 26 vCPU-hours."]}}